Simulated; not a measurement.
{"formula": "Sc3Hf4TiN8", "space_group": "R-3m", "property": "plasma frequency and Fermi velocity", "method": {"name": "r²SCAN", "program": "The DFT code and BoltzTraP2 26.3.1", "known_error": "In our tests on 28 metals, its plasma frequencies missed the measured ones by 13% in the median and were mostly too high, most of all in the magnets Fe and FeSn, at 1.7 and 2.6 times the measured."}, "notes": ["BoltzTraP2 interpolated the bands from 13888 irreducible k-points. The sums over the Fermi surface are at 300 K, without spin–orbit coupling. The plasma frequency is Drude's, unscreened. All electrons are taken to have one mean free path λ, which isn't calculated. Correlations that make electrons heavier are left out."], "caution": "The crystal's structure or ground state is in some doubt; see the notes after the results.", "structure": {"cell": {"a": 6.344, "c": 15.495}, "sites": [["Sc", "9d", 0.5, 0, 0.5], ["Hf", "3a", 0, 0, 0], ["Hf", "9e", 0.5, 0, 0], ["Ti", "3b", 0, 0, 0.5], ["N", "6c", 0, 0, 0.2515], ["N", "18h", 0.1653, 0.8347, 0.5837]], "relaxed_in": "r²SCAN", "starting_structure": "a calculated one from the Alexandria database"}, "values": {"plasma_frequency_eV": 5.77, "rms_fermi_velocity_1e5_m_per_s": 7.2, "resistivity_times_mean_free_path_1e-16_ohm_m2": 11.2, "lowest_plasma_frequency_eV": 5.57, "highest_plasma_frequency_eV": 6.15, "resistivity_times_mean_free_path_along_best_axis_1e-16_ohm_m2": 10.1, "resistivity_times_mean_free_path_along_worst_axis_1e-16_ohm_m2": 11.9}, "ground_state": {"method": "r²SCAN", "program": "dft", "energy_above_hull_meV_per_atom": 19, "magnetic_order": "none", "kind_of_order_is_decided_in_this_method": false}, "notes_on_the_results": {"notes": ["The plasma frequency is 5.57 eV in the ab plane and 6.15 along c, with a root mean square of 5.77. On their own k-mesh, these sums have 0.28 states per eV and atom at the Fermi level.", "The resistivity times λ is 11.9 × 10⁻¹⁶ Ω m² in the ab plane and 10.1 along c, with a harmonic mean of 11.2.", "The remaining notes are on the crystal's structure and ground state.", "The magnetic order is undecided, since the lowest states are too close to rank with confidence."]}, "run_times": {"this_property": ["r²SCAN single point with band energies, 27 runs (16 atoms, 7×7×7 k-mesh): from 11 s (bands at 49 k-points) to 70 s (bands at 1,389 k-points) on 16 vCPUs (AMD EPYC), summing to 18 min.", "BoltzTraP2, band interpolation and Boltzmann transport, 5 runs (16 atoms, 6 bands): from 6 s (49 irreducible k-points) to 39 s (2,255 irreducible k-points) on 4 vCPUs (AMD EPYC), summing to 68 s.", "BoltzTraP2, band interpolation and Boltzmann transport, 2 runs (16 atoms, 6 bands): 3.3 min (6,644 irreducible k-points) and 17 min (13,888 irreducible k-points) on 32 vCPUs (AMD EPYC).", "Together these used 15 vCPU-hours."]}}